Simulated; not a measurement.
{"formula": "TiZn3Ga3", "space_group": "R-3m", "property": "Bader charges", "method": {"name": "r²SCAN, with Bader's analysis of the density", "program": "our DFT code", "known_error": "In our tests on over 100 crystals, our DFT code's and VASP's mean charges of an element differed by 0.01 e in the median, and by about 0.3 e at most, in perchlorates, where our DFT code's match a calculation with all the electrons."}, "notes": ["A Bader charge is not an oxidation state: in a salt it's usually smaller, and in an alloy it also counts how the atoms share the space.", "Our own script averages the atoms' charges, and gives any maximum of the density on a bond between two like atoms of a non-metal or metalloid to those atoms.", "Electrons between the atoms, as in an electride, count as an atom's unless the density has a maximum there."], "structure": {"cell": {"a": 5.362, "c": 13.885}, "sites": [["Ti", "3a", 0, 0, 0], ["Zn", "9d", 0.5, 0, 0.5], ["Ga", "9e", 0.5, 0, 0]], "relaxed_in": "r²SCAN", "starting_structure": "a calculated one, made by putting other elements into a structure from the Materials Project or the Crystallography Open Database and relaxing it with the learned potential PET-OMat"}, "values": {"mean_charges_e": {"Ti": 1.19, "Zn": -0.13, "Ga": -0.26}, "mean_basin_volumes_Å3": {"Ti": 10.8, "Zn": 16.8, "Ga": 18.1}}, "ground_state": {"method": "r²SCAN", "program": "our DFT code", "energy_above_hull_meV_per_atom": 19, "magnetic_order": "none"}, "run_times": {"this_property": ["Our DFT code, r²SCAN single point with Bader charges (7 atoms, 9×9×9 k-mesh): 18 s on 4 vCPUs (AMD EPYC)."]}}